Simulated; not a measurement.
{"fragment": "Al(CH3CH(CH2)CH3)3F", "formula": "AlC12H27F", "abbreviations": {"CH3CH(CH2)CH3": "isobutyl, C4H9"}, "face": "RhAl(110)", "about": "Part of a network of reactions for the thermal atomic layer deposition of RhAl on itself. The slab was cut from the crystal at rev-vdW-DF2's lattice (a = 2.990 Å), and is 6.4 Å thick, with its lowest 50% of atoms held and Al and Rh outermost. In rev-vdW-DF2 it had the lowest surface energy of 8 endings of 5 low-index faces that aren't polar, each in its smallest cell, at chemical potentials midway between those of the film's equilibria with its two neighbouring solids. In rev-vdW-DF2's tests of this slab with Cl, CO and an adatom, a finer k-mesh than the energies' moved an energy of adsorption by up to 0.04 eV (2.3%), a wider cell (where the site was the same) by 0.009 eV (0.5%), and more held layers by 0.06 eV (3.7%), where the percentages are of those energies' mean size.", "method": "Plane-wave PAW DFT. rev-vdW-DF2 made the structures and vibrations, from starts that learned potentials proposed, and r²SCAN+rVV10, optB88-vdW and RPBE are single points on those structures. optB88-vdW is close kin to rev-vdW-DF2, so their agreement shows little, and RPBE has no dispersion, so it binds large fragments too weakly. A star marks what is adsorbed. Each fragment is alone in its cell on a clean face, where a film that grows is crowded and rough. Energies are electronic, with no zero-point energy unless they say so. The slab is Al56Rh56, with its lowest 56 atoms held, in a cell of 1.77 nm² by 27.5 Å, with a dipole correction. Its k-mesh is 2×2 shifted for structures and 2×2 shifted for energies, which are extrapolated from a Gaussian smearing of 0.2 eV. Each energy had a search for lower electronic states. rev-vdW-DF2's also tested for a magnet, and the other methods have spin only where it found one. Free molecules and solids were relaxed in rev-vdW-DF2 too, in cells and meshes of their own, and each method has one cutoff for them and the slab. Atoms count as bonded within 1.22 times the sum of their covalent radii plus 0.1 Å, and hollows of different stacking aren't told apart. Wavenumbers are with the slab held still, so by the reduced mass the stretch of a bond to one of its atoms is too low, by up to about half where that atom is much the lighter.", "search": "The learned potential PET-MAD relaxed 112 starts, which were made by docking it at random sites. It then tried 96 changes to the lowest. Another learned potential relaxed 144 more starts. DFT relaxed 5 of the proposed structures. Its state came from none of those searches' starts, but from a second search or a saddle's descent.", "known_errors": ["Against 9 binding energies of H, O and small molecules on Ru, Rh and Ir, derived from measurements, the mean absolute error was 0.33 eV (29% of the mean size) in rev-vdW-DF2, 0.49 (43%) in r²SCAN+rVV10, 0.33 (29%) in optB88-vdW and 0.29 (25%) in RPBE. In rev-vdW-DF2, all of them were too strong. RPBE's error is mostly that of NH₃ and two alkanes, which it binds too weakly or not at all. In rev-vdW-DF2, 7 differences between them of over 0.2 eV (0.61 on average) were 25% off, and 100% had the right sign. So rev-vdW-DF2 missed our pass mark (0.2 eV and 25%, with differences under 50% off and 85% right in sign). Trends between faces are barely tested. No measured case had a halogen, a precursor or a large ligand, or was on Mo or a compound.", "In all 26 whole reactions that were checked against tabulated enthalpies (of metal halides, carbonyls and RuO₄), all four methods put the way from the gaseous precursor to the film too far uphill, by a mean 1.6 to 1.9 eV a molecule (47% to 57% of the mean size). Their spread doesn't show this error, and how it's shared among the steps is unknown.", "A random 75 early fragments were searched again, about three times as hard and from another seed. In rev-vdW-DF2 that found a state over 0.1 eV lower (3% of a mean formation energy) in 6 of them, by at most 0.8 eV. The larger ones among them had had about 50 to 65 starts on PET-MAD, where later ones have 112."], "first_starts_that_became_something_else_on_PET-MAD": {"Al(CH3CH(CH2)CH3)2F* + CH3CH(CH2)CH3*": 9, "Al(CH3CH(CH2)CH3)3* + F*": 5}, "formation_energy_eV": {"reaction": "Al(solid) + 12 CH4(g) + HF(g) → Al(CH3CH(CH2)CH3)3F* + 11 H2(g)", "rev-vdW-DF2": 4.66, "r²SCAN+rVV10": 5.19, "optB88-vdW": 4.11, "RPBE": 8.96, "range": "4.85 eV, 85% of their mean size (1.08 eV without RPBE)", "signs": "agree"}, "in_rev-vdW-DF2": {"bonded": "H to 1 Rh; F to 1 Al", "bonds_to_the_slab_Å": {"H16–Rh(s)": [1.92], "F41–Al(s)": [1.84]}, "own_bonds_Å": {"Al1–C2": 2.0, "C2–C5": 1.54, "C5–H6": 1.15, "C5–C7": 1.53, "C5–C11": 1.53, "Al1–C15": 2.05, "C15–H16": 1.15, "C15–C18": 1.52, "C18–C20": 1.53, "C18–C24": 1.53, "Al1–C28": 1.99, "C28–C31": 1.54, "C31–C33": 1.53, "C31–C37": 1.53, "Al1–F41": 1.85}, "bader_charge_e": -0.75, "bader_charges_e": {"Al1": 2.32, "C2": -0.64, "C5": 0.07, "C7": 0.02, "C11": 0.01, "C15": -0.58, "C18": 0.08, "C20": 0.03, "C24": 0.01, "C28": -0.65, "C31": 0.09, "C33": 0.01, "C37": 0.02, "F41": -0.95}, "work_function_eV": {"clean": 5.02, "with_it": 4.75}, "d_band_centre_of_the_bonded_atoms_when_clean_eV": -1.62, "largest_move_of_a_slab_atom_Å": 0.14, "poses_and_their_eV_above_it_on_the_structures_mesh": [["H to 1 Rh; F to 1 Al", 0.0], ["H to 1 Rh; F to 1 Al", 0.1], ["H to 1 Rh; F to 1 Al", 0.11], ["F to 1 Al", 0.12]], "structure_Å": "Al1 0.00 0.00 3.48; C2 -1.97 0.30 3.65; H3 -2.25 0.22 4.72; H4 -2.52 -0.52 3.15; C5 -2.52 1.64 3.13; H6 -2.31 1.69 2.01; C7 -1.82 2.85 3.75; H8 -2.25 3.80 3.39; H9 -1.93 2.84 4.85; H10 -0.74 2.87 3.53; C11 -4.03 1.74 3.30; H12 -4.43 2.69 2.90; H13 -4.30 1.69 4.37; H14 -4.54 0.91 2.79; C15 0.47 -1.79 2.59; H16 -0.25 -1.56 1.72; H17 1.54 -1.63 2.33; C18 0.22 -3.17 3.16; H19 0.62 -3.95 2.46; C20 1.00 -3.37 4.47; H21 2.07 -3.16 4.33; H22 0.62 -2.69 5.25; H23 0.89 -4.40 4.84; C24 -1.27 -3.46 3.35; H25 -1.82 -3.35 2.39; H26 -1.44 -4.48 3.71; H27 -1.72 -2.75 4.06; C28 1.30 0.59 4.87; H29 0.79 1.29 5.55; H30 1.50 -0.31 5.49; C31 2.65 1.20 4.45; H32 3.30 1.26 5.35; C33 3.41 0.33 3.43; H34 4.42 0.73 3.24; H35 3.51 -0.71 3.77; H36 2.88 0.32 2.45; C37 2.50 2.63 3.92; H38 2.01 3.28 4.67; H39 3.47 3.07 3.68; H40 1.88 2.65 3.01; F41 0.37 1.00 1.97; Rh(s) 0.25 -1.66 -0.13; Al(s) 0.26 0.98 0.13"}, "run_times": ["a search for a fragment's poses with the learned potential PET-MAD (153 atoms): 1,381 s on 16 vCPUs (AMD EPYC).", "relaxations with a learned potential, and not DFT (153 atoms): 44 s on one shared H100.", "rev-vdW-DF2 relaxation of a slab, 6 runs (112 to 153 atoms): 67 to 872 s each on 16 vCPUs (AMD EPYC, Intel Xeon).", "rev-vdW-DF2 single point on a slab, with a search for lower electronic states, 3 runs (112 to 153 atoms): 45 to 396 s each on 16 vCPUs (AMD EPYC).", "r²SCAN+rVV10 single point on a slab, with a search for lower electronic states, 2 runs (112 to 153 atoms): 139 to 303 s each on 16 vCPUs (AMD EPYC, Intel Xeon).", "optB88-vdW single point on a slab, with a search for lower electronic states, 2 runs (112 to 153 atoms): 38 to 234 s each on 16 vCPUs (AMD EPYC, Intel Xeon).", "RPBE single point on a slab, with a search for lower electronic states, 2 runs (112 to 153 atoms): 48 to 169 s each on 16 vCPUs (AMD EPYC, Intel Xeon).", "rev-vdW-DF2 force constants of an adsorbate by finite differences in the DFT code, 7 runs (153 atoms): 1,121 to 3,530 s each on 16 vCPUs (AMD EPYC, Intel Xeon)."]}